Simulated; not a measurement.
{"formula": "C6H13CdNO9", "space_group": "P2_1", "property": "band gap under pressure", "method": {"name": "r²SCAN+rVV10, from cells of slightly less and more volume with the shape and atoms relaxed, at 0 K", "program": "dft", "known_error": "In our tests of r²SCAN on nine mostly stiff crystals without moments, the gap's dE/d ln V was on average 1.0 eV from the measured one and its dE/dP 7 meV per GPa, though a soft crystal's error per GPa can be many times that."}, "notes": ["Its molecules, chains or layers are only weakly bound to one another, so the modulus, and any slope per GPa, is rough.", "The remaining notes are on the crystal's structure and ground state.", "The gap in r²SCAN+rVV10 is typically 20 to 30% too narrow, by our tests."], "structure": {"cell": {"a": 6.899, "b": 8.326, "c": 9.639, "beta": 110.02}, "sites": [["N", "2a", 0.0049, 0.0105, 0.2723], ["H", "2a", 0.0693, 0.049, 0.3814], ["H", "2a", 0.0688, 0.6069, 0.7899], ["H", "2a", 0.1218, 0.9736, 0.2374], ["H", "2a", 0.0998, 0.4185, 0.7343], ["H", "2a", 0.0879, 0.6998, 0.107], ["H", "2a", 0.1271, 0.5293, 0.3671], ["H", "2a", 0.1188, 0.7228, 0.5224], ["H", "2a", 0.2372, 0.3571, 0.3184], ["H", "2a", 0.2362, 0.7951, 0.674], ["H", "2a", 0.3723, 0.1692, 0.183], ["H", "2a", 0.441, -0.0078, 0.5755], ["H", "2a", 0.4617, 0.6822, 0.4472], ["H", "2a", 0.459, 0.5989, 0.6852], ["Cd", "2a", 0.4175, 0.8757, 0.0633], ["C", "2a", 0.032, 0.9457, 0.8492], ["C", "2a", 0.1669, 0.4732, 0.2778], ["C", "2a", 0.2988, 0.1877, 0.6431], ["C", "2a", 0.3166, 0.5804, 0.2348], ["C", "2a", 0.3748, 0.5017, 0.1102], ["C", "2a", 0.4902, 0.1079, 0.6293], ["O", "2a", 0.073, 0.0292, 0.9645], ["O", "2a", 0.155, 0.8388, 0.8349], ["O", "2a", 0.1301, 0.1477, 0.5476], ["O", "2a", 0.2183, 0.7321, 0.184], ["O", "2a", 0.2592, 0.7458, 0.5891], ["O", "2a", 0.311, 0.2927, 0.7405], ["O", "2a", 0.4082, 0.0696, 0.2407], ["O", "2a", 0.3812, 0.3518, 0.102], ["O", "2a", 0.4233, 0.592, 0.0218]], "relaxed_in": "r²SCAN+rVV10", "starting_structure": "a measured one from the Crystallography Open Database"}, "values": {"gap_slope_with_pressure_meV_per_GPa": 89.7, "gap_slope_with_log_volume_eV": -2.52, "least_direct_gap_slope_with_log_volume_eV": -2.53, "hydrostatic_bulk_modulus_GPa": 28.1}, "ground_state": {"method": "r²SCAN+rVV10", "program": "dft", "energy_above_hull_meV_per_atom": 82, "band_gap_eV": 5.14, "magnetic_order": "none"}, "notes_on_the_results": {"notes": ["With 2% less and more volume (steps of 0.02 in ln V), and the shape and atoms relaxed, the pressure changes by +0.59 and −0.53 GPa, which is a bulk modulus of 28.1 GPa. Each 1% of volume changes a by 0.13%, b by 0.32% and c by 0.54%, and the angles too.", "The r²SCAN+rVV10 gap changes by +49 meV when squeezed and by −52 meV when stretched, so dE/d ln V is −2.52 eV and dE/dP is 89.7 meV per GPa.", "The least direct gap changes by +49 meV when squeezed and by −52 meV when stretched, so its dE/d ln V is −2.53 eV and its dE/dP is 89.9 meV per GPa."]}, "run_times": {"this_property": ["r²SCAN+rVV10 relaxation in a fixed cell, 9 runs (60 atoms, 72 k-points): from 51 s (4 steps) to 2.8 min (10 steps) on 16 vCPUs, summing to 17 min.", "r²SCAN+rVV10 single point with band energies, 3 runs (60 atoms, 24 k-points, bands at 30 k-points): 25 to 36 s each on 16 vCPUs (Intel Xeon), summing to 87 s.", "Together these used 4.8 vCPU-hours."]}}